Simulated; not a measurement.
{"formula": "MnVS3", "space_group": "P2_1/m", "property": "band gap", "method": {"name": "HSE06, without phonons or spin–orbit coupling", "program": "dft", "known_error": "In our tests HSE06 left no gap in two magnets that are measured to have one of about 1 eV or more."}, "notes": ["The calculation keeps the crystal's symmetry, so it could miss a gap that needs orbitals or charges to order, or atoms to pair.", "The remaining notes are on the crystal's structure and ground state.", "Without a U, r²SCAN can turn an insulating sulfide or selenide with moments into a metal, as r²SCAN did GaV₄S₈ in our tests, though most such metals had no gap in HSE06 either.", "r²SCAN can give a metal moments that are too large, or that the real one lacks, and can choose the wrong order."], "structure": {"cell": {"a": 6.057, "b": 3.519, "c": 8.457, "beta": 102.9}, "sites": [["Mn", "2e", 0.2234, 0.25, 0.4828], ["V", "2e", 0.3869, 0.25, 0.8535], ["S", "2e", 0.5291, 0.25, 0.3377], ["S", "2e", 0.7487, 0.25, 1.0046], ["S", "2e", 0.996, 0.25, 0.6733]], "relaxed_in": "r²SCAN", "starting_structure": "a calculated one from the Alexandria database"}, "values": {"band_gap_eV": 0.0}, "ground_state": {"method": "r²SCAN", "program": "dft", "energy_above_hull_meV_per_atom": 39, "band_gap_eV": 0.0, "magnetic_order": "antiferromagnetic"}, "run_times": {"this_property": ["HSE06 single point with band energies (20 atoms, 48 k-points, bands at 11 k-points, spin-polarised): 31 min on 16 vCPUs (AMD EPYC).", "HSE06 single point with band energies (20 atoms, 48 k-points, bands at 11 k-points, spin-polarised): 19 min on 32 vCPUs (AMD EPYC).", "PBEsol+U single point, 6 runs (20 atoms, 8 k-points, spin-polarised): 6 to 15 s each on 4 vCPUs (AMD EPYC), summing to 65 s.", "PBEsol+U search for the lowest filling of the orbitals (20 atoms, 8 k-points, spin-polarised, light settings): 5.4 min on 4 vCPUs (AMD EPYC).", "Together these used 19 vCPU-hours."]}}